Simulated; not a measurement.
{"formula": "DyAuPb", "space_group": "F-43m", "property": "Bader charges", "method": {"name": "r²SCAN, with Bader's analysis of the density", "program": "our DFT code", "known_error": "In our tests on ten compounds of lanthanides with 4f in the core, our DFT code's charge on the lanthanide was 0.03 to 0.08 e higher than VASP's, and no other element's differed by more."}, "notes": ["A Bader charge is not an oxidation state: in a salt it's usually smaller, and in an alloy it also counts how the atoms share the space.", "Our own script averages the atoms' charges, and gives any maximum of the density on a bond between two like atoms of a non-metal or metalloid to those atoms.", "Electrons between the atoms, as in an electride, count as an atom's unless the density has a maximum there.", "The values leave out spin–orbit coupling.", "The remaining notes are on the crystal's structure and ground state.", "Dy is calculated as trivalent, with its 4f electrons held in the core, so their moment and levels are left out. Its PAW file is pslibrary's, regenerated with an added f projector that was set by agreement with VASP.", "The ground state's values with spin–orbit coupling are our DFT code's without it, plus the changes that VASP finds in r²SCAN, since our DFT code can't add it with our PAW files that hold 4f electrons in the core."], "caution": "The crystal's structure or ground state is in some doubt; see the notes after the results.", "values": {"mean_charges_e": {"Dy": 1.67, "Au": -1.38, "Pb": -0.29}, "mean_basin_volumes_Å3": {"Dy": 18.2, "Au": 28.5, "Pb": 31.1}}, "structure": {"cell": {"a": 6.775}, "sites": [["Dy", "4a", 0, 0, 0], ["Au", "4c", 0.25, 0.25, 0.25], ["Pb", "4b", 0.5, 0.5, 0.5]], "relaxed_in": "r²SCAN", "starting_structure": "a measured one from the Crystallography Open Database"}, "ground_state": {"method": "r²SCAN", "program": "our DFT code", "energy_above_hull_meV_per_atom": 0, "magnetic_order_without_4f_moments": "none"}, "notes_on_the_results": {"notes": ["The remaining notes are on the crystal's structure and ground state.", "The ground state's bands, in r²SCAN, touch or overlap only slightly, and that functional can close a real gap."]}, "run_times": {"this_property": ["Our DFT code, r²SCAN single point with Bader charges (3 atoms, 14×14×14 k-mesh): 11 s on 4 vCPUs (AMD EPYC)."]}}